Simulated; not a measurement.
{"formula": "Ti2Ni5Cu", "space_group": "I4/mmm", "property": "plasma frequency and Fermi velocity", "method": {"name": "r²SCAN", "program": "The DFT code and BoltzTraP2 26.3.1", "known_error": "In our tests on 28 metals, its plasma frequencies missed the measured ones by 13% in the median and were mostly too high, most of all in the magnets Fe and FeSn, at 1.7 and 2.6 times the measured."}, "notes": ["BoltzTraP2 interpolated the bands from 10206 irreducible k-points. The sums over the Fermi surface are at 300 K, without spin–orbit coupling. The plasma frequency is Drude's, unscreened. All electrons are taken to have one mean free path λ, which isn't calculated. Correlations that make electrons heavier are left out."], "structure": {"cell": {"a": 5.161, "c": 6.989}, "sites": [["Ti", "4c", 0, 0.5, 0], ["Ni", "2a", 0, 0, 0], ["Ni", "8f", 0.25, 0.25, 0.25], ["Cu", "2b", 0, 0, 0.5]], "relaxed_in": "r²SCAN", "starting_structure": "a calculated one from the Alexandria database"}, "values": {"plasma_frequency_eV": 2.69, "rms_fermi_velocity_1e5_m_per_s": 1.59, "resistivity_times_mean_free_path_1e-16_ohm_m2": 13.3, "lowest_plasma_frequency_eV": 2.64, "highest_plasma_frequency_eV": 2.72, "resistivity_times_mean_free_path_along_best_axis_1e-16_ohm_m2": 13.1, "resistivity_times_mean_free_path_along_worst_axis_1e-16_ohm_m2": 13.4}, "ground_state": {"method": "r²SCAN", "program": "dft", "energy_above_hull_meV_per_atom": 95, "magnetic_order": "none"}, "notes_on_the_results": {"notes": ["The plasma frequency is 2.72 eV in the ab plane and 2.64 along c, with a root mean square of 2.69. On their own k-mesh, these sums have 1.27 states per eV and atom at the Fermi level.", "The resistivity times λ is 13.4 × 10⁻¹⁶ Ω m² in the ab plane and 13.1 along c, with a harmonic mean of 13.3."]}, "run_times": {"this_property": ["r²SCAN single point with band energies, 2 runs (8 atoms, 8×8×8 k-mesh): 12 s (bands at 75 k-points) and 17 s (bands at 196 k-points) on 4 vCPUs (AMD EPYC).", "r²SCAN single point with band energies, 22 runs (8 atoms, 8×8×8 k-mesh): from 9 s (bands at 665 k-points) to 32 s (bands at 1,020 k-points) on 16 vCPUs, summing to 5.3 min.", "BoltzTraP2, band interpolation and Boltzmann transport, 4 runs (8 atoms, 8 bands): from 7 s (75 irreducible k-points) to 21 s (1,330 irreducible k-points) on 4 vCPUs (AMD EPYC), summing to 46 s.", "BoltzTraP2, band interpolation and Boltzmann transport, 2 runs (8 atoms, 8 bands): 83 s (3,610 irreducible k-points) and 8.7 min (10,206 irreducible k-points) on 32 vCPUs (AMD EPYC).", "Together these used 6.9 vCPU-hours."]}}